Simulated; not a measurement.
{"material": "amorphous Al₀.₅Ti₀.₅O₁.₅N₀.₁₇ on 4H-SiC", "family": "amorphous insulators on GaN and silicon carbide", "design": {"channel": "4H-SiC", "host": "Ti", "guest": "Al", "share": 0.5, "nitrogen": 0.1}, "what": "one cell of amorphous Al₀.₅Ti₀.₅O₁.₅N₀.₁₇", "formula": "Al21Ti21N7O63", "method": "Quenched from the melt with the learned potential PET-MAD, which also gave the vibrations, and relaxed with its cell in r²SCAN (our DFT code). The gap with vibrations is from one snapshot, so its difference from the gap at rest is noisy. A gap is at Γ. It passes over one filled level for every 20 anions, and up to as many empty ones that are spread over fewer than ten atoms. The optical permittivity is from r²SCAN in VASP.", "check_against_measurements": {"summary": "Barriers for holes were compared with 18 photoemission values from three groups, mostly of simple oxides on GaN. A change of insulator within one group's values was 0.63 eV off, against 1.03 eV for predicting no change, but among the metal oxides alone it was hardly better than predicting no change. Barriers for electrons failed the same check (1.6 eV off, no better than no change), and oxynitrides, the interface's own dipole and the other properties are unchecked.", "properties": {"barrier for holes": {"bar": "missed, with an error in a change of 0.63 eV, where 0.5 was allowed and predicting no change gives 1.03", "least_change_taken_as_resolved": "0.65 eV"}}, "failed": {"barrier for electrons": "an error in a change of 1.63 eV, against a bar of 0.50 and 1.60 for predicting no change"}}, "known_limit": "Against 12 measured cases on GaN and SiC, ten of this method's conduction edges were within about 0.8 eV, as often high as low. MgO's was about 3 eV too low, and that of an oxide of Al and Ti 1.5 eV too high. So a change in the barrier for electrons between insulators was no better than predicting none.", "caveats": ["By our own rule, a cell is partly crystallised if its cations' strongest Bragg peak is over half a perfect crystal's. Glassy ones have 0.15 to 0.4 of it, and some lie between.", "The hybrid's gaps of these glasses can miss those of real films by about 2 eV either way. Silica's is 9.9 eV against a measured 8.9 (Afanas'ev and Stesmans, 2000), and MgO's barriers on GaN are 2.3 eV for holes and 0.1 for electrons, against a measured 1.2 and 2.8 (Supardan and colleagues, 2019)."], "quench_ps": 14.1, "partly_crystallised": false, "density_g_cm3": 3.246, "optical_permittivity_zz": 4.082, "gap_ev": {"r2scan": 3.078, "hse06": 4.254, "dielectric_dependent_pbe0": 4.971, "dielectric_dependent_pbe0_with_vibrations": 4.839}, "cations": {"Al": {"anions_around": 4.238, "median_bond_angstrom": 1.804}, "Ti": {"anions_around": 5.476, "median_bond_angstrom": 1.955}}, "largest_force_left_ev_angstrom": 0.043, "structure_from_learned_potential": {"lattice_angstrom": [[11.114, 0.0, 0.0], [0.0, 11.114, 0.0], [0.0, 0.0, 11.114]], "sites_fractional": [["N", 0.7218, 0.6977, 0.5557], ["O", 0.6119, 0.678, 0.0819], ["Ti", 0.8485, 0.8368, 0.5777], ["Ti", 0.0784, 0.5653, 0.442], ["Al", 0.8476, 0.2345, 0.898], ["O", 0.5527, 0.2319, 0.693], ["O", 0.344, 0.4347, 0.1695], ["Al", 0.1235, 0.9835, 0.0281], ["Al", 0.7941, 0.0057, 0.3861], ["O", 0.4571, 0.6563, 0.904], ["Al", 0.3319, 0.8302, 0.1255], ["O", 0.5581, 0.8506, 0.2667], ["O", 0.1766, 0.3236, 0.9243], ["Al", 0.6927, 0.1421, 0.1546], ["Al", 0.7326, 0.6344, 0.1737], ["Al", 0.3309, 0.3568, 0.8659], ["Ti", 0.1802, 0.8854, 0.7847], ["O", 0.3206, 0.8874, 0.4434], ["Al", 0.4553, 0.1221, 0.7532], ["O", 0.3347, 0.2081, 0.8092], ["O", 0.284, 0.4477, 0.7474], ["O", 0.6011, 0.4604, 0.1265], ["Ti", 0.2095, 0.3909, 0.6209], ["Ti", 0.3012, 0.1269, 0.2243], ["O", 0.9212, 0.2308, 0.5624], ["O", 0.6941, 0.0964, 0.3105], ["O", 0.8493, 0.8613, 0.751], ["Al", 0.7977, 0.588, 0.4474], ["O", 0.7745, 0.8464, 0.4022], ["O", 0.1971, 0.033, 0.892], ["O", 0.7696, 0.3267, 0.7687], ["O", 0.3191, 0.4199, 0.5065], ["O", 0.4632, 0.8574, 0.0342], ["O", 0.8641, 0.0074, 0.5318], ["Ti", 0.6146, 0.7465, 0.4116], ["Ti", 0.0492, 0.0468, 0.2968], ["Ti", 0.8625, 0.3141, 0.4325], ["O", 0.0055, 0.7299, 0.1567], ["O", 0.7907, 0.2258, 0.0587], ["O", 0.0904, 0.4964, 0.5911], ["O", 0.6908, 0.5586, 0.8779], ["Al", 0.6677, 0.9958, 0.9081], ["O", 0.7817, 0.7871, 0.1749], ["O", 0.1913, 0.6824, 0.455], ["N", 0.4623, 0.402, 0.9491], ["O", 0.8003, 0.4442, 0.5127], ["Ti", 0.1531, 0.1803, 0.8263], ["Ti", 0.4857, 0.8098, 0.8641], ["O", 0.0426, 0.0029, 0.7185], ["O", 0.8635, 0.597, 0.7462], ["Ti", 0.161, 0.8392, 0.4651], ["O", 0.7905, 0.0794, 0.8566], ["O", 0.4075, 0.0306, 0.6327], ["O", 0.7829, 0.3532, 0.2717], ["O", 0.9947, 0.9241, 0.9589], ["Al", 0.4638, 0.4739, 0.4857], ["Al", 0.5742, 0.2074, 0.3624], ["N", 0.6803, 0.5969, 0.326], ["Al", 0.6441, 0.4379, 0.2787], ["O", 0.3348, 0.6892, 0.1829], ["N", 0.1396, 0.0712, 0.1623], ["Ti", 0.0186, 0.1027, 0.5827], ["O", 0.2142, 0.2376, 0.3117], ["O", 0.4474, 0.1083, 0.3557], ["O", 0.9928, 0.7956, 0.5438], ["O", 0.6846, 0.2405, 0.4882], ["O", 0.1394, 0.2257, 0.6634], ["O", 0.3662, 0.1978, 0.0987], ["O", 0.3451, 0.9551, 0.2226], ["O", 0.4929, 0.635, 0.4831], ["Al", 0.0641, 0.4132, 0.9941], ["Ti", 0.0693, 0.7246, 0.9874], ["Al", 0.0769, 0.3059, 0.2876], ["Ti", 0.3976, 0.8792, 0.6054], ["O", 0.534, 0.3788, 0.3782], ["O", 0.1085, 0.0416, 0.465], ["Al", 0.2547, 0.5619, 0.1657], ["Ti", 0.4572, 0.3418, 0.107], ["O", 0.6649, 0.0096, 0.0691], ["Al", 0.4443, 0.9461, 0.3529], ["O", 0.9039, 0.7032, 0.9535], ["Al", 0.8523, 0.3669, 0.1145], ["O", 0.1189, 0.745, 0.83], ["O", 0.147, 0.5305, 0.2837], ["O", 0.217, 0.8611, 0.6283], ["Al", 0.8204, 0.469, 0.83], ["Ti", 0.6151, 0.8438, 0.1117], ["O", 0.8967, 0.979, 0.2652], ["Al", 0.9274, 0.9949, 0.835], ["O", 0.5314, 0.8806, 0.484], ["N", 0.1208, 0.5656, 0.0455], ["O", 0.0771, 0.8686, 0.322], ["O", 0.3447, 0.8679, 0.8023], ["O", 0.9647, 0.1926, 0.3233], ["O", 0.6641, 0.8325, 0.9054], ["O", 0.0065, 0.4008, 0.3945], ["Ti", 0.662, 0.324, 0.6331], ["O", 0.1957, 0.8406, 0.0412], ["O", 0.0186, 0.3695, 0.1502], ["O", 0.5668, 0.4722, 0.62], ["Ti", 0.5561, 0.544, 0.9746], ["Ti", 0.8021, 0.7165, 0.8363], ["Al", 0.5803, 0.6361, 0.6225], ["O", 0.8475, 0.5312, 0.1373], ["O", 0.5778, 0.2441, 0.1981], ["O", 0.5316, 0.0183, 0.8415], ["Ti", 0.9178, 0.804, 0.2806], ["O", 0.5148, 0.7618, 0.6962], ["N", 0.9074, 0.3916, 0.9449], ["N", 0.9379, 0.638, 0.362], ["O", 0.9928, 0.1638, 0.8746], ["Ti", 0.0043, 0.568, 0.1955]]}, "structure_after_r2scan": {"lattice_angstrom": [[11.007, 0.043, -0.068], [0.043, 11.008, 0.002], [-0.068, 0.002, 11.306]], "sites_fractional": [["N", 0.7244, 0.6986, 0.5509], ["O", 0.6079, 0.6803, 0.0826], ["Ti", 0.8487, 0.837, 0.5776], ["Ti", 0.0823, 0.5622, 0.4391], ["Al", 0.8466, 0.2351, 0.9002], ["O", 0.5541, 0.2303, 0.6907], ["O", 0.3454, 0.431, 0.172], ["Al", 0.1216, 0.9841, 0.0258], ["Al", 0.7953, 0.0041, 0.3858], ["O", 0.451, 0.6582, 0.906], ["Al", 0.3329, 0.83, 0.1261], ["O", 0.5576, 0.8533, 0.268], ["O", 0.1759, 0.3238, 0.9241], ["Al", 0.6946, 0.1432, 0.1573], ["Al", 0.729, 0.6351, 0.1737], ["Al", 0.3289, 0.3586, 0.8656], ["Ti", 0.1797, 0.8834, 0.7822], ["O", 0.3204, 0.8897, 0.4458], ["Al", 0.456, 0.1223, 0.7522], ["O", 0.3355, 0.2094, 0.8083], ["O", 0.2811, 0.4499, 0.7485], ["O", 0.6008, 0.4608, 0.1259], ["Ti", 0.2106, 0.3906, 0.6221], ["Ti", 0.3019, 0.1263, 0.2227], ["O", 0.9215, 0.2315, 0.559], ["O", 0.6953, 0.0974, 0.3105], ["O", 0.8479, 0.8616, 0.75], ["Al", 0.7994, 0.5895, 0.4436], ["O", 0.777, 0.8443, 0.3997], ["O", 0.1959, 0.0318, 0.8918], ["O", 0.7701, 0.3263, 0.7687], ["O", 0.3207, 0.4186, 0.5101], ["O", 0.4619, 0.8612, 0.0345], ["O", 0.8625, 0.0066, 0.5304], ["Ti", 0.6161, 0.7482, 0.4096], ["Ti", 0.0518, 0.0462, 0.297], ["Ti", 0.8618, 0.313, 0.4287], ["O", 0.0067, 0.7307, 0.156], ["O", 0.7896, 0.2258, 0.0598], ["O", 0.0895, 0.4959, 0.5876], ["O", 0.6872, 0.5583, 0.8835], ["Al", 0.6673, 0.9976, 0.9126], ["O", 0.7801, 0.7884, 0.1744], ["O", 0.1961, 0.6796, 0.4536], ["N", 0.4612, 0.4004, 0.9508], ["O", 0.8032, 0.4451, 0.5073], ["Ti", 0.1535, 0.1801, 0.8256], ["Ti", 0.4857, 0.8112, 0.8654], ["O", 0.0415, 0.0001, 0.7172], ["O", 0.8523, 0.5969, 0.7466], ["Ti", 0.1616, 0.8366, 0.468], ["O", 0.7885, 0.0805, 0.8587], ["O", 0.406, 0.0314, 0.6335], ["O", 0.7821, 0.3531, 0.27], ["O", 0.9915, 0.9255, 0.9575], ["Al", 0.4653, 0.4746, 0.4858], ["Al", 0.574, 0.2084, 0.362], ["N", 0.6787, 0.5985, 0.3241], ["Al", 0.6411, 0.438, 0.2773], ["O", 0.3392, 0.6881, 0.1832], ["N", 0.1363, 0.0703, 0.1611], ["Ti", 0.0206, 0.1033, 0.5831], ["O", 0.2144, 0.2339, 0.3114], ["O", 0.4469, 0.1091, 0.3547], ["O", 0.9944, 0.7935, 0.5454], ["O", 0.6845, 0.2402, 0.4872], ["O", 0.1392, 0.2249, 0.6645], ["O", 0.3641, 0.1951, 0.0963], ["O", 0.3432, 0.9531, 0.2253], ["O", 0.494, 0.6365, 0.4836], ["Al", 0.0633, 0.4119, 0.9962], ["Ti", 0.071, 0.7235, 0.989], ["Al", 0.0768, 0.3057, 0.2858], ["Ti", 0.4001, 0.8784, 0.605], ["O", 0.5331, 0.3801, 0.3774], ["O", 0.1082, 0.0413, 0.4668], ["Al", 0.2572, 0.5609, 0.1671], ["Ti", 0.4567, 0.339, 0.1056], ["O", 0.6636, 0.0119, 0.0707], ["Al", 0.4427, 0.9464, 0.3552], ["O", 0.9064, 0.6984, 0.9524], ["Al", 0.8502, 0.3682, 0.114], ["O", 0.1201, 0.7445, 0.8333], ["O", 0.1501, 0.5291, 0.2825], ["O", 0.2205, 0.8549, 0.6285], ["Al", 0.8155, 0.4692, 0.8329], ["Ti", 0.6137, 0.847, 0.1151], ["O", 0.8973, 0.9797, 0.2664], ["Al", 0.9263, 0.9961, 0.8327], ["O", 0.533, 0.882, 0.4839], ["N", 0.1232, 0.5644, 0.0482], ["O", 0.0796, 0.8679, 0.3239], ["O", 0.345, 0.8693, 0.8028], ["O", 0.965, 0.1933, 0.3227], ["O", 0.6656, 0.8334, 0.9085], ["O", 0.0084, 0.4012, 0.3911], ["Ti", 0.6647, 0.3215, 0.6321], ["O", 0.1957, 0.8405, 0.0426], ["O", 0.0184, 0.3688, 0.1497], ["O", 0.5707, 0.4719, 0.6178], ["Ti", 0.5524, 0.5461, 0.977], ["Ti", 0.8014, 0.7198, 0.8383], ["Al", 0.5846, 0.6376, 0.62], ["O", 0.8471, 0.5333, 0.1388], ["O", 0.577, 0.2447, 0.1997], ["O", 0.5307, 0.019, 0.8435], ["Ti", 0.92, 0.8038, 0.2784], ["O", 0.5181, 0.7612, 0.6979], ["N", 0.9047, 0.3926, 0.948], ["N", 0.9401, 0.6389, 0.3587], ["O", 0.9918, 0.1646, 0.8699], ["Ti", 0.0048, 0.5679, 0.1962]]}, "run_times": ["r²SCAN and HSE06 on the channel's crystal in our DFT code (8 atoms): 8 s on 16 vCPUs (Intel Xeon).", "melt, quench and vibrations of the glass with PET-MAD, 6 runs (112 atoms): 2,227 to 2,305 s each on 4 vCPUs (AMD EPYC).", "r²SCAN relaxation of the glass in our DFT code, 6 runs (112 atoms): 220 to 938 s each on 16 vCPUs (AMD EPYC).", "levels of the glass in our DFT code, once with HSE06 and twice with dielectric-dependent PBE0, 6 runs (112 atoms): 280 to 652 s each on 16 vCPUs (AMD EPYC).", "melt and quench of the insulator on the channel with PET-MAD, 10 runs (286 atoms): 1,149 to 1,567 s each on 16 vCPUs (AMD EPYC).", "r²SCAN relaxation of the stack in our DFT code, 10 runs (382 atoms): 192 to 614 s each on 16 vCPUs (Intel Xeon)."]}